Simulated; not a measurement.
{"series": "Crystals of M(C17H29)(C7H7) (C17H29 is CC(C)c1c[c-](C(C)C)c(C(C)C)c1C(C)C; C7H7 is C1=CC=C[CH-]C=C1)", "what_changes": "the metal M, or the crystal's form", "about": "These values are gathered from the members' own records, and the series may have further members that aren't given here. A pair of members is compared in the methods that have both. The methods disagree on it if two put it in opposite orders, each by more than any stated margin, and it's otherwise too close to tell if one is within that margin. Signs are counted likewise. A percentage is null where the mean size is within the margin. Agreement between methods doesn't show that they're right.", "quantities": [{"quantity": "the static energy of sublimation, in kJ/mol", "methods_and_checks": ["Plane-wave PAW DFT in VASP 6.6.1, at 520 eV, without spin–orbit coupling. rev-vdW-DF2 relaxed the crystal, with its cell and in its starting symmetry unless a mode at Γ proved clearly unstable, and the free molecule. r²SCAN-D4, r²SCAN+rVV10 and, in all but the dearest crystals, PBE0-D4 are single points on those structures. The compound is taken to stay this crystal and to evaporate whole: melting, other crystal forms, the loss of a ligand and decomposition weren't calculated, so a value doesn't show that it can be sublimed. In a check against measurements, rev-vdW-DF2 met our marks for enthalpies and temperatures, but missed our mark for changes between like compounds. They're mostly halides, carbonyls, cyclopentadienyls and β-diketonates, with no amide or alkoxide. Some vibrations, single points and gases' shapes were redone after its first scores. On 69 measured crystals the enthalpy's mean error was 13% in rev-vdW-DF2, 13% in r²SCAN-D4, 19% in r²SCAN+rVV10 and 11% in PBE0-D4, with biases of +8%, +3%, +17% and +3%. Part of that is the measurements', as two of one compound differ by 13% on average, in the 39 that have several. In rev-vdW-DF2 the change between 92 like pairs was off by 14 kJ/mol (81% of its mean size), with the right sign in 40 of the 53 changes of 10 kJ/mol or more. On 29, the kelvins at which a measured pressure is reached were off by 8%, 12%, 8% and 12%, in that order of methods, and the pressures by a mean 1.0, 1.6, 1.0 and 1.7 powers of ten. For the 16 metal-organics, hypothetical packings included, log10 of the calculated pressure over the measured one averaged +1.2, +1.9, +0.1 and +2.4, and 9 M(acac)3's entropies of sublimation were 12 to 20% too high, which r²SCAN+rVV10's high enthalpies offset. Hypothetical packings were off by 24% in 25 enthalpies and 15% in 6 temperatures, in rev-vdW-DF2. The worst temperature, ZrBr4's, was off by -44%."], "members": [{"member": "Ti(C17H29)(C7H7) in P2_1/c, hypothetical, packed as its analogue in COD 7019078", "rev-vdW-DF2": 135.6, "r²SCAN-D4": 116.3, "r²SCAN+rVV10": 139.2, "PBE0-D4": 108.4}, {"member": "Zr(C17H29)(C7H7) in P2_1/c, COD 7019078", "rev-vdW-DF2": 137.4, "r²SCAN-D4": 117.0, "r²SCAN+rVV10": 140.7, "PBE0-D4": 110.1}, {"member": "Hf(C17H29)(C7H7) in P2_1/c, hypothetical, packed as its analogue in COD 7019078", "rev-vdW-DF2": 138.6, "r²SCAN-D4": 117.8, "r²SCAN+rVV10": 142.0, "PBE0-D4": 110.8}], "agreement": {"margin": 2.0, "all methods": {"on_each_member's_sign": {"agree": 3, "disagree": 0}, "on_each_pair's_order": {"agree": 0, "disagree": 0, "too_close_to_tell": 3}}, "r²SCAN-D4 against rev-vdW-DF2": {"on_each_member's_sign": {"agree": 3, "disagree": 0}, "on_each_pair's_order": {"agree": 0, "disagree": 0, "too_close_to_tell": 3}, "mean_difference": -20.2, "mean_absolute_difference_as_percent_of_the_mean_size": 14.7, "mean_absolute_difference_in_changes_between_members_as_percent_of_their_mean_size": null}, "r²SCAN+rVV10 against rev-vdW-DF2": {"on_each_member's_sign": {"agree": 3, "disagree": 0}, "on_each_pair's_order": {"agree": 1, "disagree": 0, "too_close_to_tell": 2}, "mean_difference": 3.43, "mean_absolute_difference_as_percent_of_the_mean_size": 2.5, "mean_absolute_difference_in_changes_between_members_as_percent_of_their_mean_size": null}, "PBE0-D4 against rev-vdW-DF2": {"on_each_member's_sign": {"agree": 3, "disagree": 0}, "on_each_pair's_order": {"agree": 1, "disagree": 0, "too_close_to_tell": 2}, "mean_difference": -27.4, "mean_absolute_difference_as_percent_of_the_mean_size": 20.0, "mean_absolute_difference_in_changes_between_members_as_percent_of_their_mean_size": null}}}]}